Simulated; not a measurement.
{"formula": "Sr2RhIr2", "space_group": "Immm", "property": "orbital make-up of the electronic states", "method": {"name": "r²SCAN, with Löwdin's projections of the states", "program": "our DFT code", "known_error": "In our tests on 61 crystals, our DFT code and VASP agreed within 0.05 eV on a centre and 1 point on a share nine times in ten, but another choice of orbitals often changes a share by 10 to 60% of itself, and typically moves a centre by 0.1 eV, or by 0.3 for an early metal's d and 0.7 for a metal's p."}, "notes": ["Our DFT code projects the states on free atoms' orbitals, made orthogonal by Löwdin's method, and our own script averages over energy, so counts and shares are approximate.", "A shell's centre is the mean energy of the middle 80% of its filled states, over all its element's atoms, and its marks are the means around their 10% and 90% points. Its count includes its share of the bonds, so a formally empty shell has one too.", "Energies are from the Fermi level, and states are counted down to −12 eV. A shell may have gaps between its marks, so its centre is a mean and needn't be a level. Weight in a distant band can pull a mark far out, and the centre too.", "Densities of states are of both spins, and are converged to about 5%, except beside narrow peaks and in dips. Those at the Fermi level are averaged over about 0.1 eV, so beside a steep edge they take in its tail.", "The rest of the states lies in shells that aren't named, such as most elements' outer s, or in no orbital, as between the atoms. Most metals' empty p shells aren't projected on, so their neighbours' counts and shares take in part of that weight.", "The empty d shell of Sr is projected on for the shares, and not for the counts.", "The d shell of Sr is wide enough to take in part of the neighbours' states, so its weight at the Fermi level can be too high.", "These states are calculated without spin–orbit coupling, which would split Ir 5d.", "The remaining notes are on the crystal's structure and ground state.", "The magnetic orders were compared without spin–orbit coupling, which is strong on Rh, and can change which is lowest.", "r²SCAN can give a metal moments that are too large, or that the real one lacks, and can choose the wrong order."], "structure": {"cell": {"a": 4.705, "b": 4.959, "c": 9.701}, "sites": [["Sr", "4i", 0, 0, 0.3078], ["Rh", "2b", 0, 0.5, 0.5], ["Ir", "4g", 0, 0.2536, 0]], "relaxed_in": "r²SCAN", "starting_structure": "a calculated one from the Alexandria database"}, "values": {"filled_shells": {"Rh 4d": {"electrons_per_atom": 8.5, "centre_eV": -2.14, "lower_mark_eV": -4.1, "upper_mark_eV": -0.7}, "Ir 5d": {"electrons_per_atom": 8.2, "centre_eV": -2.84, "lower_mark_eV": -4.8, "upper_mark_eV": -0.9}}, "states_at_the_fermi_level_per_eV_per_atom": 0.46, "mean_states_per_eV_per_atom_in_ranges_from_the_fermi_level": {"−1.5 to 0 eV": 0.88, "−0.3 to 0 eV": 0.39, "0 to 0.3 eV": 0.67, "0 to 1.5 eV": 0.62}, "shares_at_the_fermi_level_percent": {"Ir 5d": 49, "Rh 4d": 26, "Sr 4d": 12, "the rest": 13}, "states_at_the_fermi_level_per_eV_per_atom_of_its_element": {"Sr 4d": 0.13, "Rh 4d": 0.59, "Ir 5d": 0.57}}, "ground_state": {"method": "r²SCAN", "program": "our DFT code", "energy_above_hull_meV_per_atom": 13, "magnetic_order": "antiferromagnetic"}, "notes_on_the_results": {"notes": ["Within 1.5 eV of the Fermi level the density of states, per eV and atom and averaged over about 0.1 eV, is highest (1.56) at the lower end of that range. Within 1.5 eV of the Fermi level it is lowest (0.39) at −0.15 eV."]}, "run_times": {"this_property": ["Our DFT code, r²SCAN single point with density of states, 2 runs (10 atoms, 9×9×9 k-mesh, 16×16×16 k-mesh for the density of states, spin-polarised): 4.3 to 4.9 min each on 16 vCPUs (AMD EPYC).", "Of these, the runs added for the analysis of the shells (methods run: r²SCAN) used 69 vCPU-minutes.", "Of these, the runs added for the analysis of the Fermi level (methods run: r²SCAN) used 79 vCPU-minutes.", "A calculation may also rest on runs that weren't added for it."]}}